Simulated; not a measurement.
{"formula": "Y3HfSb4", "space_group": "P2/c", "property": "Mössbauer parameters", "of": {"nucleus": "121Sb"}, "method": {"name": "r²SCAN+rVV10", "program": "dft", "known_error": "In our tests its isomer shifts missed 16 measured ones by 0.5 mm/s on average, and its quadrupole couplings missed 83 measured ones of various elements, three of them Sb's, by 10% in the median."}, "notes": ["The parameters are for atoms at rest. Velocities are for the γ ray of 37.13 keV. The coupling is eQVzz, for the ground level's tabulated quadrupole moment Q of −543 mb (Stone, IAEA, INDC(NDS)-0833, 2021). A site's number counts its element's sites in the structure's order.", "The isomer shift is against InSb, from the density at the nucleus by a straight line that is fitted to the measured shifts of 16 sites. In our tests that line put InSb itself at +0.47 mm/s, and not at zero. How well it ranks similar crystals hasn't been tested.", "Spin–orbit coupling is left out, which can move the gradients at and beside Hf and Sb. In our tests it moved some heavy elements' by next to nothing, and Bi's in Bi₂Se₃ by over half."], "values": {"sites": {"Sb1": {"isomer_shift_mm_per_s": 1.58, "quadrupole_coupling_mm_per_s": -1.82, "Vzz_1e21_V_per_m2": 4.14, "asymmetry": 0.06, "Vzz_axis": "along its bonds to Hf and Y"}, "Sb2": {"isomer_shift_mm_per_s": 1.61, "quadrupole_coupling_mm_per_s": 1.83, "Vzz_1e21_V_per_m2": -4.17, "asymmetry": 0.21, "Vzz_axis": "towards a neighbouring Y"}}, "mean_isomer_shift_mm_per_s": 1.59}, "structure": {"cell": {"a": 7.44, "b": 8.578, "c": 7.418, "beta": 109.54}, "sites": [["Y", "2e", 0, 0.125, 0.25], ["Y", "2e", 0, 0.6254, 0.25], ["Y", "2f", 0.5, 0.3746, 0.25], ["Hf", "2f", 0.5, 0.8745, 0.25], ["Sb", "4g", 0.2563, 0.3679, 0.5069], ["Sb", "4g", 0.2632, 0.1179, 0.9997]], "relaxed_in": "r²SCAN+rVV10", "starting_structure": "a calculated one from the Alexandria database"}, "ground_state": {"method": "r²SCAN+rVV10", "program": "dft", "energy_above_hull_meV_per_atom": 46, "magnetic_order": "none"}, "notes_on_the_results": {"notes": ["By Löwdin's projections, Sb1's valence shell holds 1.51 s and 3.96 p electrons, of which the p orbital along the axis of Vzz holds 1.31 electrons, and the two across it 1.33 each on average; Sb2's valence shell holds 1.52 s and 3.93 p electrons, of which the p orbital along the axis of Vzz holds 1.32 electrons, and the two across it 1.31 each on average. These counts move charge from anions to cations, so they compare only between sites with like neighbours, and to about 0.03 electron. In our tests an imbalance of under 0.2 electron followed the gradient poorly. In a few test crystals an s electron was worth about −19 mm/s of shift, and a p electron +1."]}, "run_times": {"this_property": ["r²SCAN+rVV10 single point with electric field gradients, 2 runs (16 atoms): 37 s (192 k-points) and 89 s (432 k-points) on 16 vCPUs (Intel Xeon).", "r²SCAN+rVV10 single point (16 atoms, 192 k-points): 51 s on 16 vCPUs (Intel Xeon).", "Together these used 47 vCPU-minutes."]}}